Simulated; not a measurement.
{"formula": "MgFe2O4", "space_group": "Fd-3m", "property": "surface energy and band edges", "of": {"face": "(1 0 0)", "termination": "half a plane of Fe, with 2 O at 0.08 Å beneath it as cut"}, "method": {"name": "r²SCAN+U (U = 2.5 eV on Fe) on a slab, with HSE06 for the band edges that are marked so", "program": "dft"}, "notes": ["The cut leaves half of one plane on each side, and a face that ends in a whole plane can have very different values.", "The cut breaks 16.8 Fe–O (2.03 to 2.04 Å) and 11.2 Mg–O (1.98 Å) bonds per nm², for the two new faces together.", "With a U, the d or f electrons at a face may have several states, and no other was sought.", "The slab is bare and stoichiometric. A learned potential (PET-OMat) chose its cut and starting positions, from which r²SCAN+U relaxed it, with its middle held.", "The remaining notes are on the crystal's structure and ground state.", "A real form can lie above another if it is made at high pressure or temperature. DFT can also misrank two forms, as r²SCAN puts rutile above anatase, and hcp Co above bcc.", "In our tests on oxides, the gap in r²SCAN with a U missed measured ones by 0.5 eV on average, and was about as often too wide as too narrow.", "r²SCAN+U can choose the wrong magnetic order, or give one to a crystal that really has none."], "caution": "Some of these results are doubtful; see the notes after them.", "structure": {"origin_choice": 2, "cell": {"a": 8.468}, "sites": [["Mg", "8a", 0.125, 0.125, 0.125], ["Fe", "16d", 0.5, 0.5, 0.5], ["O", "32e", 0.26, 0.26, 0.26]], "relaxed_in": "r²SCAN+U (U = 2.5 eV on Fe)", "starting_structure": "a calculated one from the Materials Project", "slab": {"atoms": 84, "thickness_A": 25.4, "surface_cell": {"a": 5.98, "b": 5.98, "gamma": 90.0}}}, "values": {"surface_energy_J_per_m2": null, "ionisation_energy_eV": null, "electron_affinity_eV": null}, "ground_state": {"method": "r²SCAN+U", "program": "dft", "energy_above_hull_meV_per_atom": 44, "magnetic_order": "antiferromagnetic"}, "notes_on_the_results": {"notes": ["The slab, or the cell that it's set against, may not have kept the crystal's state of spins and orbitals, since the slab has under a quarter of that cell's gap. So its figures are unreliable, and none is given as a value.", "The remaining notes are on the crystal's structure and ground state.", "The crystal lies 44 meV per atom above another structure of this formula, one from the Materials Project in space group P4_122."], "on_the_method": {"known_error": "None applies, since it gives no value."}}, "run_times": {"this_property": ["The learned potential PET-OMat, first guess at the structure, which DFT may not use (28 atoms): 11 s on 4 vCPUs (AMD EPYC).", "The learned potential PET-OMat, screening and relaxations of candidate slabs, 4 runs: from 67 s (at most 96 atoms, 1 face) to 3.5 min (at most 200 atoms, 3 faces) on 16 vCPUs, summing to 9.3 min.", "r²SCAN+U relaxation in a fixed cell, 7 runs (spin-polarised, cell with vacuum): from 50 s (56 atoms, 6 k-points, 6 steps) to 8.1 min (84 atoms, 49 k-points, 5 steps) on 16 vCPUs (AMD EPYC), summing to 24 min.", "r²SCAN+U single point, 13 runs (spin-polarised): from 24 s (28 atoms, 54 k-points) to 10 min (84 atoms, 100 k-points, cell with vacuum) on 16 vCPUs (AMD EPYC), summing to 37 min.", "r²SCAN+U single point, 2 runs (28 atoms, spin-polarised): 22 s (48 k-points) and 31 s (60 k-points) on 4 vCPUs (AMD EPYC).", "r²SCAN+U single point with band energies, 2 runs (spin-polarised, cell with vacuum): 3.6 min (84 atoms, 12 k-points, bands at 22 k-points) and 12 min (168 atoms, 6 k-points, bands at 17 k-points) on 16 vCPUs (AMD EPYC).", "r²SCAN+U single point with band energies (28 atoms, 32 k-points, bands at 1 k-point, spin-polarised): 15 s on 4 vCPUs (AMD EPYC).", "HSE06 single point, 4 runs (spin-polarised): from 49 s (28 atoms, 32 k-points) to 11 min (56 atoms, 16 k-points, cell with vacuum) on 16 vCPUs (AMD EPYC), summing to 23 min.", "Together these used 29 vCPU-hours.", "These runs were for 4 cuts of its faces together."]}}